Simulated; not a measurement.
{"material": "amorphous Si₈₅B₁₅ oxide", "family": "silicate glasses and oxynitrides", "design": {"base": "Si", "second": "B", "second_percent": 15, "third": null, "third_percent": 0, "fourth": null, "fourth_percent": 0, "nitrogen": 0}, "nominal_atomic_percent": {"B": 5.13, "O": 65.81, "Si": 29.06}, "method": "One cell of this glass, which learned potentials quenched from the melt and DFT then relaxed. One cell's values scatter about the glass's. Springs kept the hot anions from pairing. So fast a quench leaves more disorder than a real glass has, and the composition may really crystallise or unmix. VASP then calculated the cells in r²SCAN+rVV10 at one k-point, without spin. A cell counts as relaxed if no force is over 0.15 eV/Å. A learned potential proposes how the ions follow a strain or a field, and directions in which it slides are pinned. That can leave one cell's modulus a fifth too high. The moduli are Voigt's averages, an upper bound. Neighbours are counted within 1.32 times the cation's usual distance to its three nearest anions, and their means are over the cations. The mean bond length averages each kind of bond's median. The formation energy is from the elements' crystals and molecules, whose runs had their own cutoff and k-meshes, with no correction. The electrons' responses are plain r²SCAN's. The spectrum is of independent electrons on a finer mesh, with the empty bands raised by HSE06's shift. Tauc's line is fitted where α is 30,000 to 200,000 per cm, and no gap is given where it ends well below the cells' lowest transitions. The index is at 633 nm, from ε∞ in a finite field, with that spectrum's dispersion.", "check_against_measurements": {"summary": "Against measurements on dense films and bulk glasses of oxides and oxynitrides, this method's mean error, and its root-mean-square error in a change, were: density 1% low and 5% (45 cases); Young's modulus 18% low and 21% (29 cases); index 1% high and 3% (34 cases); dielectric constant κ 3% low and 37% (76 cases); Tauc gap 13% low and 23% (31 cases, and 1 with no value). Over amorphous materials of all sorts, they were 1% high and 2% for 50 bond lengths, and 1% high and 13% for 53 coordination numbers. No formation energy or thermal conductivity was compared.", "properties": {"density": {"bar": "met", "least_change_taken_as_resolved": "12%"}, "Young's modulus": {"bar": "missed, with an error in a change of 21% (23% among films), against a bar of 11% and 64% for predicting no change", "least_change_taken_as_resolved": "26%"}, "refractive index": {"bar": "missed, with an error in a change of 4.1% among films, against a bar of 3.5% and 19% for predicting no change", "least_change_taken_as_resolved": "7%"}, "dielectric constant κ": {"bar": "missed, with an error in a change of 37% (45% among films), against a bar of 15% and 90% for predicting no change", "least_change_taken_as_resolved": "57%"}, "Tauc gap": {"bar": "missed, with an error in a change of 23%, against a bar of 9% and 39% for predicting no change", "least_change_taken_as_resolved": "26%"}, "mean bond length": {"bar": "missed, with an error in a change of 2.7% among films, against a bar of 2% and 22% for predicting no change", "least_change_taken_as_resolved": "4%"}, "mean coordination number": {"bar": "missed, with an error in a change of 13% (15% among films), against a bar of 10% and 69% for predicting no change", "least_change_taken_as_resolved": "17%"}}}, "atoms_in_the_cell": {"B": 4, "O": 64, "Si": 29}, "density_g_per_cm3": 2.104, "youngs_modulus_gpa": 47.428, "mean_coordination": 3.879, "mean_bond_length_angstrom": 1.596, "formation_energy_ev_per_atom": -2.932, "static_dielectric_constant": 3.522, "refractive_index": 1.444, "tauc_gap_ev": 8.487, "bulk_modulus_gpa": 25.417, "shear_modulus_gpa": 19.945, "electronic_dielectric_constant": 2.064, "hse06_gap_between_levels_at_gamma_ev": 7.22, "failures": [], "structure_from_the_learned_potential": {"cubic_cell_side_angstrom": 11.448, "positions_angstrom": {"B": [[3.244, 1.67, 3.761], [0.523, 6.788, 9.535], [7.573, 7.826, 10.209], [2.678, 6.177, 9.914]], "O": [[11.239, 9.25, 4.624], [3.022, 1.025, 9.046], [1.746, 1.209, 1.122], [9.32, 3.286, 6.348], [11.132, 7.628, 8.855], [1.31, 3.108, 9.183], [3.407, 10.578, 1.464], [9.089, 10.415, 3.779], [1.758, 7.21, 9.922], [7.732, 10.145, 1.618], [3.407, 2.952, 10.8], [3.207, 8.287, 6.13], [0.048, 8.555, 2.063], [5.983, 0.375, 3.704], [10.224, 10.698, 1.309], [10.505, 8.716, 11.054], [3.879, 10.219, 7.928], [1.134, 6.73, 5.657], [2.064, 8.451, 3.794], [3.757, 1.108, 4.916], [4.362, 10.649, 10.46], [8.301, 6.394, 4.494], [3.249, 6.309, 4.206], [8.884, 8.615, 5.713], [5.479, 9.171, 0.894], [8.597, 8.201, 9.395], [10.182, 10.138, 8.767], [9.172, 3.537, 3.544], [5.476, 8.185, 7.32], [0.18, 5.476, 9.804], [6.782, 5.252, 2.548], [11.21, 4.509, 4.933], [6.133, 1.069, 6.239], [10.565, 1.854, 4.446], [7.89, 11.184, 7.79], [2.999, 5.542, 11.066], [5.763, 6.401, 4.696], [7.643, 7.943, 0.122], [7.673, 2.319, 8.096], [4.666, 4.377, 1.198], [8.893, 1.122, 2.326], [6.361, 2.648, 2.272], [4.013, 1.681, 2.622], [4.965, 10.225, 5.588], [1.982, 2.182, 3.599], [4.779, 4.143, 3.825], [6.491, 7.309, 9.572], [1.103, 10.233, 0.286], [10.093, 3.618, 8.815], [7.66, 6.769, 7.113], [3.958, 4.946, 6.218], [10.11, 6.372, 6.399], [1.229, 10.742, 2.874], [3.155, 5.85, 8.674], [3.856, 3.377, 8.268], [5.622, 0.678, 8.747], [5.629, 5.501, 8.036], [10.002, 10.862, 6.225], [10.044, 1.223, 8.01], [0.569, 4.79, 7.35], [6.962, 7.848, 2.705], [5.645, 0.395, 1.026], [11.213, 2.574, 2.025], [2.059, 3.803, 1.439]], "Si": [[4.154, 4.897, 7.818], [9.789, 9.781, 5.072], [9.932, 2.195, 2.944], [5.657, 4.097, 2.438], [1.388, 2.472, 2.08], [4.74, 10.564, 0.568], [8.721, 7.024, 5.934], [5.198, 0.323, 5.135], [9.522, 11.172, 7.718], [0.05, 5.628, 6.071], [0.767, 9.255, 3.352], [11.187, 9.518, 0.787], [0.165, 4.206, 8.801], [4.213, 11.365, 9.025], [1.892, 11.091, 1.417], [5.565, 1.245, 2.393], [2.414, 7.446, 4.991], [2.863, 2.613, 9.314], [3.273, 4.161, 0.42], [10.071, 3.357, 4.93], [6.819, 0.969, 7.712], [10.117, 8.703, 9.495], [9.261, 2.629, 7.832], [6.32, 6.969, 7.981], [8.96, 10.945, 2.269], [6.965, 6.485, 3.585], [4.379, 9.225, 6.741], [6.964, 8.743, 1.356], [4.46, 5.423, 4.764]]}}, "structure_relaxed_by_dft": {"cubic_cell_side_angstrom": 11.41, "positions_angstrom": {"B": [[3.234, 1.666, 3.746], [0.535, 6.793, 9.495], [7.545, 7.781, 10.184], [2.684, 6.194, 9.893]], "O": [[11.205, 9.209, 4.621], [2.985, 1.005, 9.035], [1.736, 1.221, 1.105], [9.267, 3.287, 6.329], [11.09, 7.609, 8.803], [1.282, 3.087, 9.172], [3.391, 10.548, 1.482], [9.061, 10.381, 3.765], [1.763, 7.23, 9.888], [7.695, 10.103, 1.61], [3.394, 2.963, 10.766], [3.219, 8.233, 6.099], [0.051, 8.525, 2.06], [5.972, 0.36, 3.679], [10.185, 10.658, 1.296], [10.475, 8.665, 11.013], [3.856, 10.173, 7.89], [1.156, 6.688, 5.603], [2.082, 8.449, 3.773], [3.745, 1.093, 4.898], [4.324, 10.578, 10.425], [8.302, 6.364, 4.485], [3.262, 6.287, 4.136], [8.852, 8.593, 5.714], [5.444, 9.113, 0.902], [8.554, 8.197, 9.366], [10.153, 10.123, 8.746], [9.12, 3.535, 3.532], [5.474, 8.144, 7.306], [0.208, 5.477, 9.775], [6.78, 5.228, 2.545], [11.181, 4.475, 4.908], [6.11, 1.073, 6.218], [10.511, 1.84, 4.425], [7.859, 11.159, 7.774], [3.004, 5.565, 11.048], [5.761, 6.356, 4.701], [7.615, 7.894, 0.136], [7.621, 2.332, 8.089], [4.665, 4.375, 1.198], [8.842, 1.121, 2.304], [6.361, 2.627, 2.242], [4.006, 1.684, 2.605], [4.974, 10.174, 5.564], [1.971, 2.183, 3.584], [4.783, 4.101, 3.82], [6.473, 7.239, 9.552], [1.102, 10.202, 0.275], [10.036, 3.648, 8.798], [7.655, 6.72, 7.102], [3.906, 4.942, 6.187], [10.103, 6.352, 6.379], [1.203, 10.728, 2.865], [3.151, 5.84, 8.654], [3.814, 3.354, 8.225], [5.582, 0.671, 8.729], [5.613, 5.449, 7.986], [9.97, 10.851, 6.203], [10.001, 1.249, 7.996], [0.583, 4.767, 7.326], [6.942, 7.821, 2.719], [5.626, 0.379, 1.001], [11.162, 2.58, 2.013], [2.047, 3.821, 1.437]], "Si": [[4.123, 4.874, 7.785], [9.758, 9.755, 5.064], [9.877, 2.194, 2.925], [5.657, 4.073, 2.429], [1.377, 2.485, 2.067], [4.711, 10.508, 0.569], [8.711, 6.998, 5.927], [5.187, 0.313, 5.114], [9.492, 11.157, 7.698], [0.072, 5.597, 6.041], [0.768, 9.233, 3.347], [11.153, 9.479, 0.777], [0.16, 4.202, 8.782], [4.176, 11.31, 9.0], [1.879, 11.067, 1.409], [5.551, 1.232, 2.367], [2.431, 7.413, 4.943], [2.836, 2.597, 9.291], [3.268, 4.176, 0.423], [10.022, 3.344, 4.914], [6.78, 0.975, 7.699], [10.079, 8.68, 9.455], [9.208, 2.65, 7.824], [6.306, 6.916, 7.957], [8.921, 10.906, 2.255], [6.96, 6.453, 3.589], [4.379, 9.177, 6.714], [6.933, 8.696, 1.361], [4.446, 5.39, 4.739]]}}, "run_times": ["melt and quench on the learned potential PET-MAD-S 1.6, 2 runs (102 atoms): 2,970 to 3,012 s each on 4 vCPUs (Intel Xeon).", "r²SCAN+rVV10 relaxation in VASP, 6 runs (97 to 102 atoms): 236 to 452 s each on 16 vCPUs (AMD EPYC, Intel Xeon).", "r²SCAN response to a field in VASP, 4 runs (97 to 102 atoms): 976 to 2,209 s each on 16 vCPUs (AMD EPYC).", "r²SCAN response to a field in VASP (again, by damped steps, as the Born charges had missed their sum rule), 4 runs (97 to 102 atoms): 1,609 to 3,538 s each on 16 vCPUs (AMD EPYC, Intel Xeon).", "r²SCAN+rVV10 force constants in VASP, 4 runs (97 to 102 atoms): 440 to 797 s each on 16 vCPUs (AMD EPYC, Intel Xeon).", "r²SCAN+rVV10 elastic constants in VASP, 6 runs (97 to 102 atoms): 804 to 1,221 s each on 16 vCPUs (AMD EPYC, Intel Xeon).", "HSE06 levels in VASP, 4 runs (97 to 102 atoms): 103 to 170 s each on 16 vCPUs (AMD EPYC, Intel Xeon).", "r²SCAN optical spectrum in VASP, 4 runs (97 to 102 atoms): 364 to 620 s each on 16 vCPUs (AMD EPYC).", "melt and quench on the learned potential PET-MAD-S 1.6 (with VASP's single points, to correct its pressure), 4 runs (97 to 102 atoms): 2,689 to 2,757 s each on 4 vCPUs (Intel Xeon)."]}